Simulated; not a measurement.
{"formula": "Sc2Rh4Pt2B", "space_group": "I4/mmm", "property": "optical response and colour of a metal", "method": {"name": "r²SCAN", "program": "dft", "known_error": "In our tests on 21 metals, its reflectance near 633 nm missed the measured one by 4 percentage points in the median, but by 19 to 28 in copper, TiN and AuAl₂, and in an earlier test by 38 in VN."}, "notes": ["The spectrum is that of independent particles, without local fields or spin–orbit coupling. The free electrons' damping isn't calculated, but taken as 0.1 eV. The transitions between bands are smeared by 0.1 eV, and their lifetimes, which would smooth peaks and dips, are left out.", "A reflectance is a flat surface's at normal incidence, and the colour is that of its mirror reflection in daylight. They and ε are means over polarisations. The film is free-standing and has that mean ε, and the sunlight is AM1.5G. The sphere is far smaller than the wavelength, and a value for a range is a mean over photon energy.", "The lowest plasmon is taken as the first energy at which ε₁ rises through zero with an ε₂ under 2, or under 5 if that zero is sharp. The strongest peak of energy loss can lie far higher. Over 8 eV ε₁ often grazes zero, so the plasmon can be many eV wide, and another zero could have counted. Its energy hasn't been tested against measurement."], "values": {"unscreened_plasma_energy_of_free_electrons_eV": 4.69, "least_unscreened_plasma_energy_over_polarisations_eV": 4.55, "polarisation_of_plasmon_and_onset": "none, as they are those of the mean ε", "lowest_plasmon_eV": 20.7, "interband_onset_eV": null, "reflectance_percent": {"450 nm": 60, "550 nm": 57, "633 nm": 54, "650 nm": 53}, "permittivity_at_633_nm": {"ε1": 13, "ε2": 27}, "interband_ε2": {"0.5 eV": 57, "0.75 eV": 43, "1 eV": 26, "1.25 eV": 17, "1.5 eV": 17, "2 eV": 28, "3 eV": 19, "5 eV": 8.9}, "colour_CIELAB": {"L*": 80, "a*": -1, "b*": -2, "C*": 2}, "sunlight_absorbed_by_an_opaque_piece_percent": 42, "daylight_through_a_10_nm_film_percent": 15, "width_of_hyperbolic_range_eV": 0.0, "absorption_of_a_small_sphere_in_water_um2_per_um3": {"400 to 700 nm": 10, "700 to 1350 nm": 5.8}, "mean_interband_ε2_from_800_to_2500_nm": 30}, "structure": {"cell": {"a": 5.69, "c": 7.975}, "sites": [["Sc", "4d", 0, 0.5, 0.25], ["Rh", "8h", 0.2566, 0.2566, 0], ["Pt", "4e", 0, 0, 0.2601], ["B", "2a", 0, 0, 0]], "relaxed_in": "r²SCAN", "starting_structure": "a calculated one from the Alexandria database"}, "ground_state": {"method": "r²SCAN", "program": "dft", "energy_above_hull_meV_per_atom": 0, "magnetic_order": "none"}, "notes_on_the_results": {"notes": ["The free electrons' plasma energy is 4.69 eV (4.8 across c and 4.5 along c). The mean ε₁ first rises through zero at 1.28 eV, but with an ε₂ of 18 that is too damped to count as a plasmon. The lowest zero that is sharp, or has little loss, is the plasmon at 20.70 eV.", "Up to 8 eV, the mean ε₂ of the transitions between bands has a local peak of 29 at 2.2 eV. It is already over 1 at 0.3 eV, the lowest energy that is looked at, so no onset is given. A clear window, in which it stays under 1 just above the plasmon, is looked for only where the plasmon lies under 5 eV.", "Between 0.5 and 5 eV, a small sphere of it in water absorbs with its most prominent peak at 1.31 eV, where its cross-section for each volume is 7.4 μm² per μm³ and ε is −0.81 + 16i for the polarisation that absorbs most. By 5 eV that cross-section has risen further, to 61. The sphere's plasmon needs ε₁ near −3.5 and a small ε₂.", "From 2.54 eV to 2.77 eV, ε₁ is negative for one polarisation and positive for another, and that is the widest of several such stretches. But to count as hyperbolic it has to be larger in size than ε₂ in both, and no such range is 0.05 eV wide. Within that stretch it comes nearest at 2.64 eV, where ε is −2.5 + 26i across c and 2.3 + 26i along c."]}, "run_times": {"this_property": ["r²SCAN single point with independent-particle optics (9 atoms, 8×8×8 k-mesh, 147 bands, k·p interpolation between the k-points): 76 s on 4 vCPUs (AMD EPYC)."]}}